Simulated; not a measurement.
{"formula": "BaO", "space_group": "Fm-3m", "property": "the elastic constants, and the bulk, shear and Young's moduli", "method": {"name": "small strains, starting from the crystal as relaxed in vdW-DF-cx", "program": "VASP 6.6.1", "run_in": "vdW-DF-cx", "as_run": ["VASP strained the relaxed crystal, in vdW-DF-cx."], "in_general": "The cell is strained slightly along each independent direction, its atoms are relaxed, and the elastic constants are read from the stresses, in the ground state's own method and magnetic order. The moduli are Hill's means for a dense polycrystal at 0 K. They say how a perfect crystal gives at first, and nothing of when it yields or breaks. Our DFT code, VASP or ABINIT gives the forces and stresses, and our own scripts fit the constants to them. Outside our DFT code they also relax the atoms, and they correct VASP's stress for its cutoff."}, "notes": ["VASP strained the relaxed crystal, in vdW-DF-cx."], "values": {"bulk_modulus_in_GPa": 78, "shear_modulus_in_GPa": 38, "Young's_modulus_in_GPa": 98}, "structure": {"cell": {"a": 5.499}, "sites": [["Ba", "4a", 0, 0, 0], ["O", "4b", 0.5, 0.5, 0.5]], "relaxed_in": "vdW-DF-cx", "starting_structure": "a measured one from the Crystallography Open Database"}, "notes_on_the_results": {"notes": ["Elastic constants in GPa (atoms relaxed under strains of about 1%): C₁₁ = 140, C₁₂ = 47.0, C₄₄ = 33.4.", "A polycrystal, by Hill's mean: bulk modulus 78.0 GPa, shear modulus 38.1 GPa, Young's modulus 98.3 GPa, Poisson's ratio 0.29."]}, "run_times": {"this_calculation": ["The learned potential PET-OMat, finite-difference Hessian to precondition DFT's relaxation, 2 runs (2 atoms): 1 s each on 4 vCPUs (AMD EPYC).", "VASP, vdW-DF-cx relaxation in a fixed cell for the elastic constants, 2 runs (2 atoms, 432 k-points, 1 step): 18 to 44 s each on 16 vCPUs (AMD EPYC).", "Together these used 17 vCPU-minutes."]}}